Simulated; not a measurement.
{"formula": "Ba2SrMg2In2", "space_group": "R-3m", "property": "electric field gradients and quadrupole couplings", "method": {"name": "r²SCAN", "program": "dft", "known_error": "In our tests on 74 crystals, 83 quadrupole couplings of various elements lay typically 10% from the measured ones, and within 25% four times in five, though small ones can be far off."}, "notes": ["The gradients are for atoms at rest. Vzz is the tensor's principal value of largest size. A coupling is the size of eQVzz/h, for the isotope's tabulated quadrupole moment Q (Stone, IAEA, INDC(NDS)-0833, 2021).", "Spin–orbit coupling is left out, which can move the gradients at and beside In. In our tests it moved some heavy elements' by next to nothing, and Bi's in Bi₂Se₃ by over half."], "caution": "Some of these results are doubtful; see the notes after them.", "values": {"sites": {"Ba": {"Vzz_1e21_V_per_m2": 3.52, "asymmetry": 0.0, "isotope": "137Ba", "quadrupole_coupling_size_MHz": 20.1, "highest_NQR_line_MHz": 10.0}, "Sr": {"Vzz_1e21_V_per_m2": 1.36, "asymmetry": 0.0, "isotope": "87Sr", "quadrupole_coupling_size_MHz": 10.1, "highest_NQR_line_MHz": 1.68}, "Mg": {"Vzz_1e21_V_per_m2": 1.99, "asymmetry": 0.0, "isotope": "25Mg", "quadrupole_coupling_size_MHz": 9.58, "highest_NQR_line_MHz": 2.87}, "In": {"Vzz_1e21_V_per_m2": 3.93, "asymmetry": 0.0, "Vzz_axis": "along c", "isotope": "115In", "quadrupole_coupling_size_MHz": 73.4, "highest_NQR_line_MHz": 12.2}}}, "structure": {"cell": {"a": 5.258, "c": 30.831}, "sites": [["Ba", "6c", 0, 0, 0.1271], ["Sr", "3a", 0, 0, 0], ["Mg", "6c", 0, 0, 0.3894], ["In", "6c", 0, 0, 0.2653]], "relaxed_in": "r²SCAN", "starting_structure": "a calculated one from the Alexandria database"}, "ground_state": {"method": "r²SCAN", "program": "dft", "energy_above_hull_meV_per_atom": 44, "magnetic_order": "none"}, "notes_on_the_results": {"notes": ["By Löwdin's projections, In's p orbital along the axis of Vzz holds 0.98 electrons, and the two across it 1.01 each on average. These counts move charge from anions to cations, so they compare only between sites with like neighbours, and to about 0.03 electron. In our tests an imbalance of under 0.2 electron followed the gradient poorly.", "At Ba, Sr and Mg, a coarser mesh of k-points may change the gradient by up to a quarter, or by 0.04 × 10²¹ V/m² where it is small.", "The remaining notes are on the crystal's structure and ground state.", "Started from a learned potential's guess instead, DFT relaxes the crystal into another form, with space group R-3m and 39.23 Å³ per atom, which is 6 meV per atom lower, and which the energy above the hull doesn't count."]}, "run_times": {"this_property": ["r²SCAN single point with electric field gradients (7 atoms, 2,048 k-points): 17 s on 16 vCPUs (AMD EPYC).", "r²SCAN single point with electric field gradients (7 atoms, 864 k-points): 26 s on 4 vCPUs (AMD EPYC).", "r²SCAN single point (7 atoms, 400 k-points): 17 s on 4 vCPUs (AMD EPYC).", "Together these used 7.4 vCPU-minutes."]}}